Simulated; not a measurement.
{"material": "Hf₂Pd on diamond(110)", "family": "contacts to diamond", "design": {"semiconductor": "diamond", "face": "(110)", "contact": "Hf2Pd", "termination": null}, "name": "Hf₂Pd on diamond(110)", "semiconductor": "diamond", "semiconductor_face": "(110)", "contact": "Hf2Pd", "contact_structure": "relaxed from COD 1522586", "contact_space_group": "I4/mmm", "spin": "none, so any magnetic order is left out", "terminating_element": null, "segregated_element": null, "method": "Periodic cells of alternating semiconductor and contact, each with two interfaces and its own orientation of the contact, which takes the strain. The learned potential PET-MAD chose each cell's endings and arrangement. Our DFT code then relaxed all but the semiconductor's middle in r²SCAN (PAW, 480 eV). A barrier joins r²SCAN's Fermi level to the bulk's HSE06 band edges through the electrostatic potential in that middle, with spin–orbit coupling in the valence edge. It and the interface energy are means of the cell's two interfaces. The interface energy is against the bulk semiconductor and the strained contact, whose strain energy is the learned potential's, at the chemical potentials given, which are in the middle of any range that is left free, and against the pure element for any added atoms. That with no reservoir has each cell at the potentials that favour it least, of those that the two crystals allow. A relaxation has settled once its forces are under 0.12 eV/Å and the next step promises under 0.03 eV, or once they are under 0.35 eV/Å and two steps have gained under 0.03 eV.", "check_against_measurements": {"summary": "This method failed its comparison with measurements on such contacts. Against published hole barriers of 38 contacts on bare or terminated diamond, it was 0.62 eV off (root mean square), and 0.31 eV too high on average. The difference between two contacts or terminations was 0.66 eV off, which ties with the 0.67 eV of predicting none. Compounds and interface energies are unchecked. That comparison came before terminated faces were made to keep their order, and a rerun of most of those cases was no better. The calculated gap is 5.30 eV, against a measured 5.47 (as quoted by Baumann and Nemanich, Journal of Applied Physics 83, 2072, 1998). So these values are this method's, and aren't known to be a real contact's.", "properties": {}}, "notes": ["with one cell, the barrier is that of the arrangement found, and another search could give a different one", "every interface is clean and at 0 K; the search lets the outer 3 to 4 Å of each crystal mix, which for a reactive metal can take up most or all of the contact, as that may be only 11 Å thick", "the search is short and can miss the lowest arrangement, and the barriers have no image lowering or band bending", "the k-mesh is shifted to leave out the zone's centre, so states at a band's very edge aren't sampled; a negative barrier means that the Fermi level lies in the band, and its size is rough", "VASP supplied the band edges' small steps from the k-mesh to the true extrema, and the spin–orbit shift"], "electron_barrier_eV": 4.37, "hole_barrier_eV": 0.93, "hse06_band_gap_eV": 5.3, "interface_energy_J_per_m2": 2.58, "interface_energy_with_no_reservoir_J_per_m2": 2.58, "values_are": "means over the cells", "cells_without_a_result": 0, "barrier_standard_error_eV": 0.14, "barrier_standard_error_is": "from the 0.14 eV by which such a contact's cells usually scatter", "chemical_potentials_against_the_elements_eV": {"C": 0.0, "Hf": -0.39, "Pd": -0.78}, "cells": [{"contact_face": "(001)", "contact_strains_percent": [3.3, -2.6], "area_angstrom2": 53.8, "formula": "C147Hf30Pd15", "electron_barrier_eV": 4.37, "hole_barrier_eV": 0.93, "interface_energy_J_per_m2": 2.58, "k_mesh": [4, 4, 1], "largest_force_eV_per_angstrom": 0.226, "relaxation_settled": true, "thickest_mixed_layer_angstrom": 0.0, "contact_atoms": 45, "contact_atoms_over_3.6_angstrom_from_the_semiconductors": 32, "structure_from_the_learned_potential": {"lattice_angstrom": [[0.0, 7.121, 0.0], [-7.553, 0.0, 0.0], [-3.006, 3.289, 31.841]], "species": ["Pd", "Pd", "Pd", "Pd", "Pd", "Hf", "Hf", "Hf", "Hf", "Hf", "C", "C", "C", "C", "C", "C", "C", "C", "C", "C", "C", "C", "C", "C", "C", "C", "C", "C", "C", "C", "C", "C", "C", "C", "C", "C", "C", "C", "C", "C", "C", "C", "C", "C", "C", "C", "C", "C", "C", "C", "C", "C", "C", "C", "C", "C", "C", "C", "C", "C", "C", "C", "C", "C", "C", "C", "C", "C", "C", "C", "C", "C", "C", "C", "C", "C", "C", "C", "C", "C", "C", "C", "C", "C", "C", "C", "C", "C", "C", "C", "C", "C", "C", "C", "C", "C", "C", "C", "C", "C", "C", "C", "C", "C", "C", "C", "C", "C", "C", "C", "C", "C", "C", "C", "C", "C", "C", "C", "C", "C", "C", "C", "C", "C", "C", "C", "C", "C", "C", "C", "C", "C", "C", "C", "C", "C", "C", "C", "C", "C", "C", "C", "C", "C", "C", "C", "C", "C", "C", "C", "C", "C", "C", "C", "C", "C", "C", "Hf", "Hf", "Hf", "Hf", "Hf", "Pd", "Pd", "Pd", "Pd", "Pd", "Hf", "Hf", "Hf", "Hf", "Hf", "Hf", "Hf", "Hf", "Hf", "Hf", "Pd", "Pd", "Pd", "Pd", "Pd", "Hf", "Hf", "Hf", "Hf", "Hf", "Hf", "Hf", "Hf", "Hf", "Hf"], "cartesian_positions_angstrom": [[-5.073, 3.114, -10.697], [-3.355, 0.335, -10.588], [-1.812, 4.712, -10.456], [-0.259, 1.832, -10.458], [-6.58, 6.137, -10.448], [-2.686, 2.5, -8.873], [-4.189, 5.328, -8.818], [-5.444, 1.017, -8.701], [-1.204, 6.897, -8.689], [-7.131, 4.071, -8.637], [-4.944, 3.285, -8.456], [-5.046, 2.642, -6.965], [-1.305, 1.792, -6.953], [-2.51, 6.181, -6.939], [-6.274, 5.385, -6.933], [-5.031, 6.247, -6.922], [-0.026, 2.633, -6.921], [-3.792, 1.785, -6.905], [-7.541, 6.211, -6.918], [-1.231, 5.358, -6.917], [-6.329, 1.787, -6.877], [-2.546, 2.643, -6.82], [-3.759, 5.369, -6.799], [-3.782, 0.871, -5.684], [-2.514, 0.004, -5.676], [-5.041, 3.571, -5.675], [-1.257, 4.439, -5.685], [-1.266, 0.876, -5.683], [-5.041, 0.008, -5.664], [-6.289, 4.451, -5.676], [-0.01, 3.553, -5.663], [-7.554, 0.009, -5.655], [-6.304, 0.892, -5.651], [-2.518, 3.565, -5.652], [-3.777, 4.441, -5.641], [-5.04, 2.66, -4.412], [-2.524, 6.225, -4.409], [0.002, 6.225, -4.404], [-1.26, 5.346, -4.418], [-5.034, 6.225, -4.405], [-1.257, 1.772, -4.414], [-3.777, 1.774, -4.409], [-6.29, 5.34, -4.409], [-0.004, 2.667, -4.398], [-2.515, 2.668, -4.401], [-6.3, 1.777, -4.399], [-3.783, 5.334, -4.391], [0.0, 0.0, -3.147], [-1.259, 4.451, -3.147], [0.0, 3.561, -3.147], [-1.259, 0.89, -3.147], [-5.036, 0.0, -3.147], [-6.294, 4.451, -3.147], [-5.036, 3.561, -3.147], [-6.294, 0.89, -3.147], [-2.518, 0.0, -3.147], [-3.777, 4.451, -3.147], [-2.518, 3.561, -3.147], [-3.777, 0.89, -3.147], [-6.294, 1.78, -1.888], [0.0, 6.231, -1.888], [-6.294, 5.341, -1.888], [0.0, 2.67, -1.888], [-3.777, 1.78, -1.888], [-5.036, 6.231, -1.888], [-3.777, 5.341, -1.888], [-5.036, 2.67, -1.888], [-1.259, 1.78, -1.888], [-2.518, 6.231, -1.888], [-1.259, 5.341, -1.888], [-2.518, 2.67, -1.888], [-5.036, 3.561, -0.629], [-6.294, 0.89, -0.629], [-5.036, 0.0, -0.629], [-6.294, 4.451, -0.629], [-2.518, 3.561, -0.629], [-3.777, 0.89, -0.629], [-2.518, 0.0, -0.629], [-3.777, 4.451, -0.629], [0.0, 3.561, -0.629], [-1.259, 0.89, -0.629], [0.0, 0.0, -0.629], [-1.259, 4.451, -0.629], [-3.777, 5.341, 0.629], [-5.036, 2.67, 0.629], [-3.777, 1.78, 0.629], [-5.036, 6.231, 0.629], [-1.259, 5.341, 0.629], [-2.518, 2.67, 0.629], [-1.259, 1.78, 0.629], [-2.518, 6.231, 0.629], [-6.294, 5.341, 0.629], [-7.553, 2.67, 0.629], [-6.294, 1.78, 0.629], [-7.553, 6.231, 0.629], [-2.518, 0.0, 1.888], [-3.777, 4.451, 1.888], [-2.518, 3.561, 1.888], [-3.777, 0.89, 1.888], [0.0, 0.0, 1.888], [-1.259, 4.451, 1.888], [0.0, 3.561, 1.888], [-1.259, 0.89, 1.888], [-5.036, 0.0, 1.888], [-6.294, 4.451, 1.888], [-5.036, 3.561, 1.888], [-6.294, 0.89, 1.888], [-1.259, 1.78, 3.147], [-2.518, 6.231, 3.147], [-1.259, 5.341, 3.147], [-2.518, 2.67, 3.147], [-6.294, 1.78, 3.147], [-7.553, 6.231, 3.147], [-6.294, 5.341, 3.147], [-7.553, 2.67, 3.147], [-3.777, 1.78, 3.147], [-5.036, 6.231, 3.147], [-3.777, 5.341, 3.147], [-5.036, 2.67, 3.147], [-1.26, 4.458, 4.391], [-2.528, -0.002, 4.39], [-1.263, 0.889, 4.41], [-6.291, 0.894, 4.411], [-6.299, 4.446, 4.412], [-2.516, 3.553, 4.413], [-5.034, -0.003, 4.415], [-3.782, 0.895, 4.414], [-0.003, 3.559, 4.415], [-3.775, 4.442, 4.421], [-5.038, 3.556, 4.411], [0.0, 7.121, 4.428], [-2.52, 6.227, 5.644], [-1.263, 5.336, 5.649], [-1.26, 1.796, 5.672], [-6.306, 1.773, 5.68], [-7.553, 2.658, 5.679], [-2.524, 2.658, 5.68], [-6.297, 5.336, 5.682], [-3.782, 1.796, 5.678], [-5.035, 6.228, 5.682], [-3.778, 5.351, 5.691], [-5.045, 2.67, 5.677], [-0.0, 6.208, 5.689], [-1.279, 4.383, 6.783], [-2.514, 0.058, 6.78], [-1.28, 0.894, 6.906], [-2.515, 3.553, 6.914], [-5.056, 3.569, 6.938], [-6.287, 0.865, 6.934], [-6.305, 4.416, 6.943], [-5.032, 0.026, 6.943], [-0.017, 3.556, 6.955], [-3.77, 0.893, 6.952], [-3.757, 4.437, 6.974], [-0.039, 0.008, 6.972], [-0.329, 6.45, 8.483], [-3.467, 5.112, 8.486], [-5.667, 5.784, 8.698], [-7.356, 1.626, 8.7], [-3.987, 2.82, 8.706], [-2.602, 0.022, 8.825], [-1.184, 4.419, 8.827], [-6.272, 3.597, 10.481], [-5.053, 0.831, 10.489], [-1.896, 2.222, 10.61], [-0.234, 6.617, 10.711], [-3.543, 4.941, 10.716], [-5.667, 5.773, 12.246], [-4.176, 2.852, 12.272], [-2.665, 0.068, 12.208], [-1.116, 4.364, 12.202], [-7.156, 1.576, 12.265], [-0.389, 6.497, 14.199], [-6.434, 3.65, 14.285], [-4.899, 0.77, 14.288], [-3.395, 5.061, 14.206], [-1.889, 2.228, 14.228], [-2.562, 0.067, 15.936], [-1.146, 4.398, 15.96], [-7.217, 1.47, 15.918], [-5.739, 5.782, 15.933], [-4.146, 2.954, 15.918], [-0.378, 6.482, 17.673], [-6.43, 3.632, 17.637], [-4.921, 0.805, 17.604], [-3.419, 5.09, 17.587], [-1.892, 2.215, 17.596], [-2.678, 0.114, 19.624], [-1.161, 4.294, 19.619], [-7.181, 1.496, 19.647], [-5.64, 5.806, 19.635], [-4.156, 2.97, 19.606]]}, "structure_relaxed_in_r2scan": {"lattice_angstrom": [[0.0, 7.121, 0.0], [-7.553, 0.0, 0.0], [-3.085, 3.251, 31.726]], "species": ["Pd", "Pd", "Pd", "Pd", "Pd", "Hf", "Hf", "Hf", "Hf", "Hf", "C", "C", "C", "C", "C", "C", "C", "C", "C", "C", "C", "C", "C", "C", "C", "C", "C", "C", "C", "C", "C", "C", "C", "C", "C", "C", "C", "C", "C", "C", "C", "C", "C", "C", "C", "C", "C", "C", "C", "C", "C", "C", "C", "C", "C", "C", "C", "C", "C", "C", "C", "C", "C", "C", "C", "C", "C", "C", "C", "C", "C", "C", "C", "C", "C", "C", "C", "C", "C", "C", "C", "C", "C", "C", "C", "C", "C", "C", "C", "C", "C", "C", "C", "C", "C", "C", "C", "C", "C", "C", "C", "C", "C", "C", "C", "C", "C", "C", "C", "C", "C", "C", "C", "C", "C", "C", "C", "C", "C", "C", "C", "C", "C", "C", "C", "C", "C", "C", "C", "C", "C", "C", "C", "C", "C", "C", "C", "C", "C", "C", "C", "C", "C", "C", "C", "C", "C", "C", "C", "C", "C", "C", "C", "C", "C", "C", "C", "Hf", "Hf", "Hf", "Hf", "Hf", "Pd", "Pd", "Pd", "Pd", "Pd", "Hf", "Hf", "Hf", "Hf", "Hf", "Hf", "Hf", "Hf", "Hf", "Hf", "Pd", "Pd", "Pd", "Pd", "Pd", "Hf", "Hf", "Hf", "Hf", "Hf", "Hf", "Hf", "Hf", "Hf", "Hf"], "cartesian_positions_angstrom": [[-5.033, 3.073, -10.586], [-3.222, 0.415, -10.598], [-1.686, 4.79, -10.441], [-0.241, 1.808, -10.553], [-6.458, 6.157, -10.494], [-2.576, 2.648, -8.889], [-3.996, 5.329, -8.866], [-5.271, 0.964, -8.599], [-1.152, 7.052, -8.59], [-7.009, 4.183, -8.592], [-4.837, 3.368, -8.383], [-5.021, 2.657, -6.975], [-1.286, 1.801, -6.959], [-2.496, 6.184, -6.919], [-6.264, 5.38, -6.874], [-5.013, 6.242, -6.92], [-0.03, 2.67, -6.946], [-3.776, 1.789, -6.9], [-7.528, 6.174, -6.898], [-1.229, 5.36, -6.872], [-6.345, 1.812, -6.902], [-2.531, 2.643, -6.82], [-3.761, 5.381, -6.805], [-3.779, 0.885, -5.678], [-2.513, 0.018, -5.689], [-5.039, 3.577, -5.674], [-1.254, 4.425, -5.672], [-1.263, 0.886, -5.688], [-5.035, 0.026, -5.672], [-6.29, 4.444, -5.667], [-0.006, 3.558, -5.668], [-7.547, 0.03, -5.669], [-6.299, 0.908, -5.67], [-2.52, 3.57, -5.653], [-3.776, 4.442, -5.655], [-5.035, 2.669, -4.423], [-2.518, 6.235, -4.419], [0.001, 6.234, -4.416], [-1.259, 5.348, -4.408], [-5.035, 6.236, -4.41], [-1.262, 1.785, -4.41], [-3.774, 1.782, -4.404], [-6.29, 5.346, -4.4], [-0.004, 2.669, -4.407], [-2.519, 2.675, -4.397], [-6.297, 1.788, -4.397], [-3.778, 5.342, -4.394], [0.0, 0.0, -3.147], [-1.259, 4.451, -3.147], [0.0, 3.561, -3.147], [-1.259, 0.89, -3.147], [-5.036, 0.0, -3.147], [-6.294, 4.451, -3.147], [-5.036, 3.561, -3.147], [-6.294, 0.89, -3.147], [-2.518, 0.0, -3.147], [-3.777, 4.451, -3.147], [-2.518, 3.561, -3.147], [-3.777, 0.89, -3.147], [-6.294, 1.78, -1.888], [0.0, 6.231, -1.888], [-6.294, 5.341, -1.888], [0.0, 2.67, -1.888], [-3.777, 1.78, -1.888], [-5.036, 6.231, -1.888], [-3.777, 5.341, -1.888], [-5.036, 2.67, -1.888], [-1.259, 1.78, -1.888], [-2.518, 6.231, -1.888], [-1.259, 5.341, -1.888], [-2.518, 2.67, -1.888], [-5.036, 3.561, -0.629], [-6.294, 0.89, -0.629], [-5.036, 0.0, -0.629], [-6.294, 4.451, -0.629], [-2.518, 3.561, -0.629], [-3.777, 0.89, -0.629], [-2.518, 0.0, -0.629], [-3.777, 4.451, -0.629], [0.0, 3.561, -0.629], [-1.259, 0.89, -0.629], [0.0, 0.0, -0.629], [-1.259, 4.451, -0.629], [-3.777, 5.341, 0.629], [-5.036, 2.67, 0.629], [-3.777, 1.78, 0.629], [-5.036, 6.231, 0.629], [-1.259, 5.341, 0.629], [-2.518, 2.67, 0.629], [-1.259, 1.78, 0.629], [-2.518, 6.231, 0.629], [-6.294, 5.341, 0.629], [-7.553, 2.67, 0.629], [-6.294, 1.78, 0.629], [-7.553, 6.231, 0.629], [-2.518, 0.0, 1.888], [-3.777, 4.451, 1.888], [-2.518, 3.561, 1.888], [-3.777, 0.89, 1.888], [0.0, 0.0, 1.888], [-1.259, 4.451, 1.888], [0.0, 3.561, 1.888], [-1.259, 0.89, 1.888], [-5.036, 0.0, 1.888], [-6.294, 4.451, 1.888], [-5.036, 3.561, 1.888], [-6.294, 0.89, 1.888], [-1.259, 1.78, 3.147], [-2.518, 6.231, 3.147], [-1.259, 5.341, 3.147], [-2.518, 2.67, 3.147], [-6.294, 1.78, 3.147], [-7.553, 6.231, 3.147], [-6.294, 5.341, 3.147], [-7.553, 2.67, 3.147], [-3.777, 1.78, 3.147], [-5.036, 6.231, 3.147], [-3.777, 5.341, 3.147], [-5.036, 2.67, 3.147], [-1.258, 4.449, 4.39], [-2.518, -0.003, 4.393], [-1.259, 0.89, 4.405], [-6.291, 0.886, 4.405], [-6.296, 4.45, 4.406], [-2.52, 3.56, 4.407], [-5.032, -0.003, 4.409], [-3.777, 0.886, 4.409], [0.003, 3.562, 4.411], [-3.78, 4.447, 4.42], [-5.038, 3.56, 4.409], [0.001, 7.124, 4.422], [-2.515, 6.22, 5.655], [-1.258, 5.344, 5.654], [-1.254, 1.79, 5.668], [-6.292, 1.777, 5.669], [-7.55, 2.654, 5.673], [-2.52, 2.653, 5.666], [-6.297, 5.341, 5.683], [-3.776, 1.788, 5.673], [-5.033, 6.221, 5.682], [-3.775, 5.354, 5.682], [-5.034, 2.666, 5.67], [0.001, 6.212, 5.68], [-1.259, 4.392, 6.791], [-2.517, 0.053, 6.791], [-1.275, 0.892, 6.892], [-2.501, 3.552, 6.89], [-5.065, 3.577, 6.904], [-6.264, 0.868, 6.904], [-6.301, 4.424, 6.932], [-5.029, 0.019, 6.929], [-0.01, 3.559, 6.941], [-3.767, 0.884, 6.942], [-3.736, 4.433, 6.978], [-0.039, 0.012, 6.977], [-0.308, 6.444, 8.413], [-3.468, 5.123, 8.413], [-5.664, 5.784, 8.64], [-7.397, 1.698, 8.601], [-3.932, 2.747, 8.6], [-2.594, -0.022, 8.85], [-1.182, 4.467, 8.85], [-6.347, 3.606, 10.574], [-4.98, 0.838, 10.574], [-1.89, 2.22, 10.657], [-0.196, 6.669, 10.62], [-3.582, 4.893, 10.618], [-5.663, 5.781, 12.187], [-4.167, 2.883, 12.232], [-2.666, 0.067, 12.157], [-1.113, 4.373, 12.158], [-7.161, 1.56, 12.226], [-0.386, 6.494, 14.139], [-6.427, 3.668, 14.212], [-4.902, 0.771, 14.211], [-3.388, 5.07, 14.146], [-1.888, 2.225, 14.185], [-2.605, 0.066, 15.868], [-1.131, 4.372, 15.885], [-7.182, 1.486, 15.87], [-5.7, 5.784, 15.898], [-4.158, 2.944, 15.873], [-0.375, 6.488, 17.628], [-6.423, 3.64, 17.579], [-4.926, 0.795, 17.558], [-3.402, 5.08, 17.557], [-1.881, 2.193, 17.549], [-2.658, 0.09, 19.575], [-1.144, 4.301, 19.54], [-7.182, 1.494, 19.605], [-5.644, 5.802, 19.575], [-4.142, 2.95, 19.532]]}}], "run_times": ["structure search with the learned potential PET-MAD (192 atoms): 1,104 s on 16 vCPUs (AMD EPYC).", "r²SCAN relaxation in our DFT code (192 atoms): 427 s on 16 vCPUs (AMD EPYC).", "r²SCAN single point in our DFT code (192 atoms): 865 s on 16 vCPUs (AMD EPYC)."]}